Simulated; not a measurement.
{"formula": "Ni6IrCu2", "space_group": "C2/m", "property": "magnetic ground state among collinear orders", "method": {"name": "r²SCAN", "program": "dft", "known_error": "On metals of V to Ni other than oxides and halides in our tests, it told rightly whether a magnet has a net moment or is an antiferromagnet in 82 of 96, made strong magnets' net moments 14% too large on average, and gave moments to 13 of 22 that have no magnetic order. Its competing phases and elements may have used any of our builds. Put on one zero, their energies agreed within 0.13 meV per atom in nine of ten, but about one magnetic run in fifty ended in another state."}, "notes": ["The moments are spins alone, and a site's is that within a sphere whose radius is about 0.4 of its atom's shortest bond.", "A label such as Ni1 counts that element's sites, in the structure's order.", "The values with spin–orbit coupling rest on a further run, with no atom moved and the spins started along c. All the others leave it out.", "Moments that are too large can reverse the polarisation's sign, as they do in iron.", "In our tests r²SCAN made most magnetic metals' net moments too large, a few by over half. A weak moment can be several times too large, and even a large one may not be real."], "caution": "Some of these results are doubtful; see the notes after them.", "values": {"magnetic_order": "ferromagnetic", "kind_of_order_is_decided_in_this_method": true, "net_moment_μB_per_formula_unit": 3.94, "magnetisation_T": 0.45, "site_moments_μB": {"Ni1": 0.72, "Ni2": 0.66, "Ni3": 0.57, "Ir": 0.32, "Cu": 0.04}, "spin_polarisation_at_fermi_level_percent": -65, "with_spin_orbit": {"sizes_of_spin_moments_μB": {"Ni": {"from": 0.56, "to": 0.7}, "Ir": 0.33}, "net_spin_moment_μB_per_formula_unit": 3.85}, "without_it_on_the_same_k_points": {"sizes_of_spin_moments_μB": {"Ni": {"from": 0.57, "to": 0.71}, "Ir": 0.33}, "net_spin_moment_μB_per_formula_unit": 3.9}, "list_of_orders": [{"order": "parallel spins", "energy_meV_per_magnetic_atom": 0}, {"order": "spins opposed in none of the Ni1–Ni3 pairs at 2.48 Å, none of the Ni2–Ni3 pairs at 2.51 Å, all of the Ni1–Ni1 pairs at 2.56 Å and none of the Ni2–Ni2 pairs at 2.57 Å", "energy_meV_per_magnetic_atom": 17.7}, {"order": "spins opposed in none of the Ni1–Ni3 pairs at 2.48 Å, none of the Ni2–Ni3 pairs at 2.51 Å, all of the Ni1–Ni1 pairs at 2.56 Å and all of the Ni2–Ni2 pairs at 2.57 Å (0.5 μB on Ni and no moment on Ir)", "energy_meV_per_magnetic_atom": 19.3}]}, "structure": {"cell": {"a": 8.27, "b": 2.509, "c": 9.953, "beta": 94.91}, "sites": [["Ni", "4i", 0.1329, 0, 0.4345], ["Ni", "4i", 0.2839, 0, 0.1115], ["Ni", "4i", 0.4314, 0, 0.7779], ["Ir", "2a", 0, 0, 0], ["Cu", "4i", 0.1491, 0, 0.6742]], "relaxed_in": "r²SCAN", "starting_structure": "a calculated one from the Alexandria database"}, "ground_state": {"method": "r²SCAN", "program": "dft", "energy_above_hull_meV_per_atom": 119}, "notes_on_the_results": {"notes": ["By their coarse meshes of k-points, the list's energies can be several meV off.", "The polarisation is averaged over about 0.1 eV, and is negative since it favours the minority spin.", "This is the lowest state found from 39 collinear starts. The list's distances and energies, per Ni, are from rougher runs with fewer k-points, on the structure relaxed from parallel spins. With the two compared states relaxed and with the full k-points, the best other state lies 17.0 meV per Ni higher. The list leaves out further states, from +24 up."]}}